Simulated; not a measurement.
{"formula": "BiAl2Se4", "space_group": "P4/nnc", "property": "point defect", "of": {"defect": "I on Se's site"}, "method": {"name": "HSE06 supercell at one k-point, with the atoms held where r²SCAN+rVV10 left them after a search in PBEsol, and corrected for its size", "program": "VASP 6.6.1, with our DFT code for the band gap and the permittivities, and pydefect 0.10.1 for the correction", "known_error": "Twenty donors' levels were 0.13 eV from measured ones on average, but the eight deeper than 0.1 eV were 0.3 off and the worst 1.2."}, "notes": ["Charges from +1 to −1 were calculated, in a supercell of 56 atoms whose images lie 11.0 Å apart. There, at one mean-value k-point, away from Γ, VASP relaxed ten defect structures with PBEsol, and then, with r²SCAN+rVV10, the best at each charge that the defect held. A relaxation stops, often at its first step in the second functional, once it is predicted to gain under 4 meV more in the first or 8 meV in the second, and that gain is counted. One that runs out of steps may have up to 50 meV left. The size correction (after Kumagai and Oba) uses a static permittivity of 8.7 to 17.3 by axis.", "Only the nearest neighbours are listed, so longer bonds may be left out.", "In such a compound of Bi, HSE06's gap may be too wide as well as too narrow, and the levels' depths err with it.", "The remaining notes are on the crystal's structure and ground state.", "Without spin–orbit coupling, the gap in r²SCAN+rVV10 of a compound of Pb, Bi or Po can be far wider than the real one, as it is in PbTe and Bi₂Te₃.", "With spin–orbit coupling a gap in r²SCAN+rVV10 is usually too narrow, so it needn't be nearer the real one than the gap without."], "caution": "The crystal's structure or ground state is in some doubt; see the notes after the results.", "structure": {"origin_choice": 2, "cell": {"a": 7.793, "c": 12.445}, "sites": [["Bi", "4e", 0.25, 0.25, 0.1235], ["Al", "4c", 0.25, 0.75, 0.75], ["Al", "4d", 0.25, 0.75, 0], ["Se", "16k", 0.0785, 0.5893, 0.1253]], "relaxed_in": "r²SCAN+rVV10", "starting_structure": "a calculated one from the Materials Project"}, "values": {"host_band_gap_eV": 3.02, "stable_charges": [1, -1], "transition_levels": [{"charges": "+1/-1", "above_valence_band_eV": 2.33, "below_conduction_band_eV": 0.69}]}, "ground_state": {"method": "r²SCAN+rVV10", "program": "our DFT code", "energy_above_hull_meV_per_atom": 0, "magnetic_order": "none"}, "notes_on_the_results": {"notes": ["VASP then ran HSE06 on four of the defect's structures and on the perfect cell, with the atoms held. Those are the states that were stable in r²SCAN or might become so, and the hybrid hasn't tested any other charge. The valence-band top is the perfect cell's highest level, moved by r²SCAN's step from its k-point to the true top, and the gap of 3.0 eV is HSE06's by our DFT code. These values leave out spin–orbit coupling, which narrows the ground state's gap by 0.87 eV.", "As the Fermi level rises through the gap, the defect's charge goes from +1 to −1. (+1/−1) lies 2.33 eV above the valence-band top and 0.69 eV below the conduction-band bottom. It takes more than one electron at once (negative U), and there the charge 0 lies 0.18 eV higher.", "Counting from the valence-band top, the study from r²SCAN+rVV10's energies, in the same gap, has (+1/0) at 2.25 eV; (0/−1) unsettled at 2.38 eV. That study's energy at a charge of 0 isn't plain r²SCAN's, whose self-interaction tends to spread a carrier. The trapped electron's energy is taken from its orbital, as calculated in the same structure without that carrier.", "At a charge of +1, it has 2 Al at 2.69 Å, where Se had 2 Al at 2.40 Å. At a charge of −1, it has 2 Al at 2.65 to 3.16 Å, where Se had 2 Al at 2.40 Å, and lies 1.1 Å off the site, and one Bi atom has moved 0.9 Å towards the defect's site.", "With self-interaction taken out, the study in r²SCAN traps an electron 0.77 eV from the conduction-band bottom, at a charge of 0. Methods can differ by half an eV or more on such a carrier, even on one structure.", "The remaining notes are on the crystal's structure and ground state.", "The ground state's band edges weren't searched for again with spin–orbit coupling, so its gap with that may be too wide."]}, "run_times": {"this_property": ["Our DFT code, r²SCAN single point (28 atoms, 18 k-points): 23 s on 4 vCPUs (AMD EPYC).", "Our DFT code, r²SCAN single point (28 atoms, 75 k-points): 14 s on 16 vCPUs (AMD EPYC).", "Our DFT code, r²SCAN single point with band energies, 6 runs (28 atoms, 18 k-points): from 11 s (bands at 8 k-points) to 19 s (bands at 30 k-points) on 16 vCPUs (AMD EPYC), summing to 1.7 min.", "Our DFT code, r²SCAN single point with band energies (28 atoms, 32 k-points, bands at 4 k-points): 33 s on 4 vCPUs (AMD EPYC).", "Our DFT code, HSE06 single point with band energies (28 atoms, 18 k-points, bands at 5 k-points): 3.6 min on 32 vCPUs (AMD EPYC).", "Our DFT code, r²SCAN DFPT Γ-point phonons, permittivity and Born charges with their ground state (28 atoms, 36 k-points, further k-points of its own for the field's response): 2.7 min on 16 vCPUs (AMD EPYC).", "pydefect, finite-size charge corrections, 27 runs: 2 to 5 s each on 4 vCPUs, summing to 80 s.", "Its runs, timed or not, include those on the perfect crystal, and the semilocal search for the defect's structures."]}}